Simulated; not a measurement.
{"formula": "Cs3B6H12Se4Br", "space_group": "P6_3mc", "property": "piezoelectric response", "method": {"name": "r²SCAN, from the Berry phases and stresses of strained cells, the Born charges and the vibrations at Γ, at 0 K", "program": "dft", "known_error": "In our tests of r²SCAN on three crystals like wurtzite, d₃₃ was 2 to 20% from the measured one, and a soft crystal's coefficients, or those whose electrons' and atoms' parts largely cancel, can be much further off."}, "notes": ["The H nuclei's zero-point motion is left out, and can change the response greatly where a hydrogen bond is short or a group of atoms turns easily.", "The coefficients are the independent ones of one domain, in Voigt's notation, with x along a and y in the plane of a and b. e is for a held strain, and d for a free crystal. Both change sign in the inverted crystal.", "The remaining notes are on the crystal's structure and ground state.", "The gap in r²SCAN is typically 20 to 30% too narrow, by our tests."], "structure": {"cell": {"a": 10.721, "c": 8.887}, "sites": [["Cs", "6c", 0.1558, 0.8442, 0], ["B", "6c", 0.2308, 0.7692, 0.3657], ["B", "6c", 0.4363, 0.5637, 0.6689], ["H", "6c", 0.4338, 0.5662, 0.8046], ["H", "6c", 0.4963, 0.5037, 0.6174], ["H", "12d", 0.1076, 0.4044, 0.3236], ["Se", "2b", "1/3", "2/3", 0.2765], ["Se", "6c", 0.2258, 0.7742, 0.5969], ["Br", "2a", 0, 0, 0.254]], "relaxed_in": "r²SCAN", "starting_structure": "a calculated one from the Materials Project"}, "values": {"largest_longitudinal_e_C_per_m2": 0.1, "largest_longitudinal_d_pC_per_N": 4.5, "largest_shear_d_pC_per_N": 4.6, "size_of_hydrostatic_d_pC_per_N": 1.8, "largest_longitudinal_g_mV_m_per_N": 94.0, "largest_thickness_coupling_k2_percent": 0.8, "largest_shear_thickness_coupling_k2_percent": 0.3, "largest_clamped_film_e31f_C_per_m2": 0.03, "largest_harvesting_figure_GPa": 0.02, "e_C_per_m2": {"e15": 0.0, "e31": 0.0, "e33": 0.1}, "d_pC_per_N": {"d15": -0.5, "d31": -1.4, "d33": 4.5}, "elastic_constants_GPa": {"C11": 22.0, "C12": 6.3, "C13": 7.5, "C33": 26.6, "C44": 7.8}}, "ground_state": {"method": "r²SCAN", "program": "dft", "energy_above_hull_meV_per_atom": 0, "magnetic_order": "none"}, "notes_on_the_results": {"notes": ["The longitudinal e is largest in size along c, at +0.10 C/m². Of that, −0.14 comes from the electrons with the atoms held, and +0.24 from the atoms' shifts.", "A plate's most nearly longitudinal thickness vibration has a coupling k² of up to 0.8%, with the plate's normal along c. Along it, the static permittivity with the cell held is 5.4, and the stiffness against stretching is 27 GPa. A shear thickness vibration's k² is up to 0.3%, with the normal along any direction 36° from c. Its motion is along (x, y, z) = (0.85, 0.00, −0.52) if the normal lies between x and z, with an e of 0.04 C/m² in size and a stiffness at zero field of 8.2 GPa. The static permittivity along that normal is 5.5.", "In a film that its substrate holds in the plane, the transverse coefficient e₃₁,f, which is the charge on its faces for a stretch in the plane, is up to 0.03 C/m² in size, with the film's normal along any direction 62° from c. The harvesting figure e₃₁,f²/ε is under 0.1 GPa.", "In size, the largest longitudinal d is 4.5 pC/N, along c. The largest voltage coefficient g of a plate with electrodes on its faces, which is d over the free crystal's permittivity, both along its normal, is 94.0 mV m/N, along c. The largest shear coefficient of any cut is 4.6 pC/N in size, with the field along any direction 34° from c, and the shear in a plane that contains the field. The hydrostatic coefficient, which is the polarisation that an equal pressure on all sides gives, is 1.8 pC/N in size. For a field along the polar axis, in whichever sense gives the larger result, the least of the three principal strain coefficients is −1.4 pC/N."]}, "run_times": {"this_property": ["r²SCAN DFPT Γ-point phonons, permittivity and Born charges with their ground state (52 atoms, 3×3×3 k-mesh, further k-points of its own for the field's response): 4.3 min on 16 vCPUs (Intel Xeon).", "r²SCAN single point with Berry-phase polarisation, 2 runs (52 atoms, 3×3×3 k-mesh): 46 s each on 4 vCPUs (Intel Xeon).", "r²SCAN single point with Berry-phase polarisation, 3 runs (52 atoms, 3×3×3 k-mesh): 13 to 35 s each on 16 vCPUs, summing to 76 s.", "Together these used 95 vCPU-minutes."]}}